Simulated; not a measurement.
{"formula": "BaIrZn2In", "space_group": "P4/mmm", "property": "Mössbauer parameters", "of": {"nucleus": "193Ir"}, "method": {"name": "r²SCAN", "program": "dft", "known_error": "These runs use's own PAW data, which differ from the ground state's."}, "notes": ["Spin–orbit coupling is left out, which can move the gradients at and beside Ir and In. In our tests it moved some heavy elements' by next to nothing, and Bi's in Bi₂Se₃ by over half."], "values": {"sites": {"Ir": {"isomer_shift_mm_per_s": 0.16, "quadrupole_splitting_mm_per_s": 0.78, "Vzz_1e21_V_per_m2": 5.07, "asymmetry": 0, "Vzz_axis": "along c (towards a neighbouring In)"}}}, "structure": {"cell": {"a": 4.944, "c": 5.081}, "sites": [["Ba", "1a", 0, 0, 0], ["Ir", "1d", 0.5, 0.5, 0.5], ["Zn", "2e", 0, 0.5, 0.5], ["In", "1c", 0.5, 0.5, 0]], "relaxed_in": "r²SCAN", "starting_structure": "a calculated one from the Alexandria database"}, "ground_state": {"method": "r²SCAN", "program": "dft", "energy_above_hull_meV_per_atom": 38, "magnetic_order": "none"}, "notes_on_the_results": {"notes": ["The parameters are for atoms at rest. Velocities are for the γ ray of 73 keV. The splitting has the sign of eQVzz, for the ground level's tabulated quadrupole moment Q of +751 mb (Stone, IAEA, INDC(NDS)-0833, 2021).", "At Ir, a coarser mesh of k-points changes the quadrupole splitting by 0.07 mm/s.", "By Löwdin's projections in the DFT code, Ir's d orbitals hold 8.38 electrons, and dxy + dx²−y² − (dxz + dyz)/2 − dz² is +0.19, with z along the axis of Vzz. These counts move charge from anions to cations, so they compare only between sites with like neighbours, and to about 0.03 electron. A positive imbalance makes Vzz more positive, but uneven p orbitals, which aren't counted, often outweigh it.", "The isomer shift is against Ir metal, from the density at the nucleus by a straight line that is fitted to the measured shifts of 7 sites. So few sites make the known error itself unsure, and five of them are complex ions, which we calculated in salts of our own choice."]}, "run_times": {"this_property": ["r²SCAN single point with electric field gradients (5 atoms, 3,136 k-points): 20 s on 4 vCPUs (Intel Xeon).", "r²SCAN single point with electric field gradients on a coarser k-mesh as a check (5 atoms, 1,458 k-points): 32 s on 4 vCPUs (Intel Xeon).", "r²SCAN single point (5 atoms, 686 k-points): 16 s on 4 vCPUs (AMD EPYC).", "Together these used 4.5 vCPU-minutes."]}}